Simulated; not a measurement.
{"formula": "K2CrWN4", "space_group": "P1", "property": "band gap", "method": {"name": "HSE06, without phonons or spin–orbit coupling, but for the values that name the coupling", "program": "dft", "known_error": "In our tests on 44 magnetic insulators of 3d metals, HSE06 missed the measured gap, mostly an edge of absorption, by 0.7 eV on average, and was usually too wide."}, "notes": ["Whether the gap is direct is judged in the zone of the magnetic cell, which is twice as large as the crystal's primitive cell and folds its bands.", "HSE06 can open a false gap in a magnetic chalcogenide, pnictide or intermetallic compound of V, Cr, Fe, Co or Ni that is really a metal, or make a real gap far too wide: in one of our tests three times the measured one.", "That is with the moments along c, and is only an estimate, since a magnet's band edges may be other states in the two methods.", "The remaining notes are on the crystal's structure and ground state.", "r²SCAN can choose the wrong magnetic order, or give one to a crystal that really has none."], "values": {"band_gap_eV": 1.59, "gap_type": "indirect", "least_direct_gap_eV": 1.88, "band_gap_with_spin_orbit_eV": 1.55}, "structure": {"cell": {"a": 5.712, "b": 5.716, "c": 5.74, "alpha": 119.31, "beta": 119.82, "gamma": 90.05}, "sites": [["K", "1a", 0, 0, 0], ["K", "1a", 0.2501, 0.757, 0.4997], ["Cr", "1a", 0.5013, 0.5023, 0.9996], ["W", "1a", 0.7518, 0.2548, 0.5005], ["N", "1a", 0.1316, 0.4621, 0.7332], ["N", "1a", 0.5231, 0.378, 0.245], ["N", "1a", 0.6458, 0.2988, 0.7742], ["N", "1a", 0.7079, 0.8739, 0.2484]], "relaxed_in": "r²SCAN", "starting_structure": "a calculated one from the Open Quantum Materials Database"}, "ground_state": {"method": "r²SCAN", "program": "dft", "energy_above_hull_meV_per_atom": 36, "band_gap_eV": 0.47, "band_gap_with_spin_orbit_eV": 0.43, "magnetic_order": "antiferromagnetic"}, "notes_on_the_results": {"notes": ["The gap with spin–orbit coupling is HSE06's, less the 0.04 eV that the coupling takes from the gap in r²SCAN on this structure.", "The remaining notes are on the crystal's structure and ground state.", "The crystal's relaxation began in space group I-4 with 8 atoms in the primitive cell, and didn't keep that symmetry."]}, "run_times": {"this_property": ["HSE06 single point with band energies (16 atoms, 32 k-points, bands at 7 k-points, spin-polarised): 1.8 min on 16 vCPUs (Intel Xeon)."]}}